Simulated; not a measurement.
{"formula": "ZrMn2BC", "space_group": "Cmcm", "property": "electric field gradients and quadrupole couplings", "method": {"name": "r²SCAN", "program": "dft", "known_error": "In our tests on 74 crystals, none a known magnet or with a U, 83 quadrupole couplings lay typically 10% from the measured ones, but small ones can be far off, and in four salts with nearly degenerate d orbitals Fe's Mössbauer splittings were mostly 1.6 to 3 times too large."}, "notes": ["The gradients are for atoms at rest. Vzz is the tensor's principal value of largest size. A coupling is the size of eQVzz/h, for the isotope's tabulated quadrupole moment Q (Stone, IAEA, INDC(NDS)-0833, 2021).", "The gradients are those of the magnetic state, whose order, uneven filling of the orbitals or slight distortion can give a site a gradient or an asymmetry that the structure's symmetry forbids. Where it makes a site's atoms differ, the largest is given. An NQR line leaves out the hyperfine field of that order, which would split it.", "The remaining notes are on the crystal's structure and ground state.", "r²SCAN can give a metal moments that are too large, or that the real one lacks, and can choose the wrong order."], "caution": "Some of these results are doubtful; see the notes after them.", "values": {"sites": {"Zr": {"Vzz_1e21_V_per_m2": 5.21, "asymmetry": 0.18, "isotope": "91Zr", "quadrupole_coupling_size_MHz": 22.2, "highest_NQR_line_MHz": 6.61}, "Mn": {"Vzz_1e21_V_per_m2": 3.36, "asymmetry": 0.69, "isotope": "55Mn", "quadrupole_coupling_size_MHz": 26.8, "highest_NQR_line_MHz": 7.47}, "B": {"Vzz_1e21_V_per_m2": 0.78, "asymmetry": 0.46, "Vzz_axis": "along b", "isotope": "11B", "quadrupole_coupling_size_MHz": 0.766, "highest_NQR_line_MHz": 0.396}, "C": {"Vzz_1e21_V_per_m2": -1.57, "asymmetry": 0.49}}}, "structure": {"cell": {"a": 3.312, "b": 10.147, "c": 6.618}, "sites": [["Zr", "4c", 0, 0.4555, 0.25], ["Mn", "8f", 0, 0.1778, 0.0643], ["B", "4c", 0, 0.7411, 0.25], ["C", "4a", 0, 0, 0]], "relaxed_in": "r²SCAN", "starting_structure": "a calculated one from the Alexandria database"}, "ground_state": {"method": "r²SCAN", "program": "dft", "energy_above_hull_meV_per_atom": 122, "magnetic_order": "antiferromagnetic"}, "notes_on_the_results": {"notes": ["By Löwdin's projections, B's p orbital along the axis of Vzz holds 0.89 electrons, and the two across it 0.98 each on average. These counts move charge from anions to cations, so they compare only between sites with like neighbours, and to about 0.03 electron. In our tests an imbalance of under 0.2 electron followed the gradient poorly.", "At Zr, Mn and C, a coarser mesh of k-points may change the gradient by up to a quarter, or by 0.04 × 10²¹ V/m² where it is small."]}, "run_times": {"this_property": ["r²SCAN single point with electric field gradients, 2 runs (10 atoms, spin-polarised): 1.8 min (1,800 k-points) and 3.8 min (3,888 k-points) on 16 vCPUs.", "r²SCAN single point (10 atoms, 750 k-points, spin-polarised): 32 s on 16 vCPUs (AMD EPYC).", "Together these used 97 vCPU-minutes."]}}